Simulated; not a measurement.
{"formula": "Mg2CuAg", "space_group": "Fm-3m", "property": "orbital make-up of the electronic states", "method": {"name": "r²SCAN, with Löwdin's projections of the states", "program": "our DFT code", "known_error": "In our tests on 61 crystals, our DFT code and VASP agreed within 0.05 eV on a centre and 1 point on a share nine times in ten, but another choice of orbitals often changes a share by 10 to 60% of itself, and typically moves a centre by 0.1 eV, or by 0.3 for an early metal's d and 0.7 for a metal's p."}, "notes": ["Our DFT code projects the states on free atoms' orbitals, made orthogonal by Löwdin's method, and our own script averages over energy, so counts and shares are approximate.", "A shell's centre is the mean energy of the middle 80% of its filled states, over all its element's atoms, and its marks are the means around their 10% and 90% points. Its count includes its share of the bonds, so a formally empty shell has one too.", "Energies are from the Fermi level, and states are counted down to −12 eV. A shell may have gaps between its marks, so its centre is a mean and needn't be a level. Weight in a distant band can pull a mark far out, and the centre too.", "Densities of states are of both spins, and are converged to about 5%, except beside narrow peaks and in dips. Those at the Fermi level are averaged over about 0.1 eV, so beside a steep edge they take in its tail."], "caution": "Some of these results are doubtful; see the notes after them.", "structure": {"cell": {"a": 6.435}, "sites": [["Mg", "8c", 0.25, 0.25, 0.25], ["Cu", "4a", 0, 0, 0], ["Ag", "4b", 0.5, 0.5, 0.5]], "relaxed_in": "r²SCAN", "starting_structure": "a calculated one from the Alexandria database"}, "values": {"filled_shells": {"Cu 3d": {"electrons_per_atom": 9.9, "centre_eV": -3.02, "lower_mark_eV": -3.5, "upper_mark_eV": -2.6}, "Ag 4d": {"electrons_per_atom": 9.9, "centre_eV": -5.57, "lower_mark_eV": -6.0, "upper_mark_eV": -4.8}}, "states_at_the_fermi_level_per_eV_per_atom": 0.27, "mean_states_per_eV_per_atom_in_ranges_from_the_fermi_level": {"−1.5 to 0 eV": 0.32, "−0.3 to 0 eV": 0.29, "0 to 0.3 eV": 0.27, "0 to 1.5 eV": 0.25}, "shares_at_the_fermi_level_percent": {"Cu 3d": 5, "Ag 4d": 2, "the rest": 93}, "states_at_the_fermi_level_per_eV_per_atom_of_its_element": {"Cu 3d": 0.052, "Ag 4d": 0.026}}, "ground_state": {"method": "r²SCAN", "program": "our DFT code", "energy_above_hull_meV_per_atom": 43, "magnetic_order": "none"}, "notes_on_the_results": {"notes": ["Within 1.5 eV of the Fermi level the density of states, per eV and atom and averaged over about 0.1 eV, is highest (0.35) at −1.05 eV. Within 1.5 eV of the Fermi level it is lowest (0.24) at the upper end of that range.", "The rest of the states lies in shells that aren't named, such as most elements' outer s, or in no orbital, as between the atoms. At the Fermi level it is so large that the named shells are a poor description. Most metals' empty p shells aren't projected on, so their neighbours' counts and shares take in part of that weight."]}, "run_times": {"this_property": ["Our DFT code, r²SCAN single point with density of states (4 atoms, 10×10×10 k-mesh, 18×18×18 k-mesh for the density of states): 17 s on 4 vCPUs (Intel Xeon)."]}}